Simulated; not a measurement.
{"formula": "Hg2GeI6", "space_group": "C2/m", "property": "electric field gradients and quadrupole couplings", "method": {"name": "r²SCAN+rVV10", "program": "dft", "known_error": "These runs use's own PAW data, which differ from the ground state's."}, "notes": ["The gradients are for atoms at rest. Vzz is the tensor's principal value of largest size. A coupling is the size of eQVzz/h, for the isotope's tabulated quadrupole moment Q (Stone, IAEA, INDC(NDS)-0833, 2021). A site's number counts its element's sites in the structure's order.", "Spin–orbit coupling is left out, which can move the gradients at and beside Hg and I. In our tests it moved some heavy elements' by next to nothing, and Bi's in Bi₂Se₃ by over half.", "We haven't compared a gradient at Hg with measurement, so the known error doesn't cover it.", "The remaining notes are on the crystal's structure and ground state.", "The gap of a halide in r²SCAN+rVV10 is typically 25 to 35% too narrow, by our tests.", "With spin–orbit coupling a gap in r²SCAN+rVV10 is usually too narrow, so it needn't be nearer the real one than the gap without."], "caution": "Some of these results are doubtful; see the notes after them.", "structure": {"cell": {"a": 14.452, "b": 4.366, "c": 12.112, "beta": 115.65}, "sites": [["Hg", "4i", 0.1542, 0, 0.7191], ["Ge", "2a", 0, 0, 0], ["I", "4i", 0.0269, 0, 0.2578], ["I", "4i", 0.3307, 0, 0.4205], ["I", "4i", 0.3414, 0, 0.9473]], "relaxed_in": "r²SCAN+rVV10", "starting_structure": "a calculated one from the Alexandria database"}, "values": {"sites": {"Hg": {"Vzz_1e21_V_per_m2": -11.7, "asymmetry": 0.96, "Vzz_axis": "at 13° to its shortest bond (to I)", "isotope": "201Hg", "quadrupole_coupling_size_MHz": 110, "highest_NQR_line_MHz": 62.6}, "Ge": {"Vzz_1e21_V_per_m2": -3.49, "asymmetry": 0.22, "isotope": "73Ge", "quadrupole_coupling_size_MHz": 16.5, "highest_NQR_line_MHz": 2.75}, "I1": {"Vzz_1e21_V_per_m2": 52.6, "asymmetry": 0.8, "isotope": "127I", "quadrupole_coupling_size_MHz": 876, "highest_NQR_line_MHz": 239}, "I2": {"Vzz_1e21_V_per_m2": -49.8, "asymmetry": 0.33, "isotope": "127I", "quadrupole_coupling_size_MHz": 828, "highest_NQR_line_MHz": 243}, "I3": {"Vzz_1e21_V_per_m2": -31.3, "asymmetry": 0.95, "isotope": "127I", "quadrupole_coupling_size_MHz": 520, "highest_NQR_line_MHz": 139}}}, "ground_state": {"method": "r²SCAN+rVV10", "program": "dft", "energy_above_hull_meV_per_atom": 35, "magnetic_order": "none"}, "notes_on_the_results": {"notes": ["Where the asymmetry is near 1, Vzz's sign and axis say little."]}, "run_times": {"this_property": ["r²SCAN+rVV10 single point with electric field gradients (9 atoms, 120 k-points): 37 s on 4 vCPUs (Intel Xeon)."]}}